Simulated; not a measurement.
{"fragment": "CH2C(CH)CH2", "formula": "C4H5", "face": "RuAl(110)", "about": "Part of a network of reactions for the thermal atomic layer deposition of RuAl on itself. The slab was cut from the crystal at rev-vdW-DF2's lattice (a = 2.993 Å), and is 6.3 Å thick, with its lowest 50% of atoms held and Al and Ru outermost. In rev-vdW-DF2 its surface energy is 42% above that of the lowest face that was tried, (100), at chemical potentials midway between those of the film's equilibria with its two neighbouring solids. In rev-vdW-DF2's tests of this slab with Cl, CO and an adatom, a finer k-mesh than the energies' moved an energy of adsorption by up to 0.007 eV (0.4%), a wider cell (where the site was the same) by 0.01 eV (0.6%), and more held layers by 0.05 eV (2.7%), where the percentages are of those energies' mean size. The clean slab has no moment in rev-vdW-DF2, but r²SCAN+rVV10 has a magnetic state that is 1 meV an atom lower, which isn't used.", "method": "Plane-wave PAW DFT. rev-vdW-DF2 made the structures and vibrations, from starts that learned potentials proposed, and r²SCAN+rVV10, optB88-vdW and RPBE are single points on those structures. optB88-vdW is close kin to rev-vdW-DF2, so their agreement shows little, and RPBE has no dispersion, so it binds large fragments too weakly. A star marks what is adsorbed. Each fragment is alone in its cell on a clean face, where a film that grows is crowded and rough. Energies are electronic, with no zero-point energy unless they say so. The slab is Al32Ru32, with its lowest 32 atoms held, in a cell of 1.01 nm² by 22.5 Å, with a dipole correction. Its k-mesh is 2×2 shifted for structures and 3×3 for energies, which are extrapolated from a Gaussian smearing of 0.2 eV. Each energy had a search for lower electronic states. rev-vdW-DF2's also tested for a magnet, and the other methods have spin only where it found one. Free molecules and solids were relaxed in rev-vdW-DF2 too, in cells and meshes of their own, and each method has one cutoff for them and the slab. Atoms count as bonded within 1.22 times the sum of their covalent radii plus 0.1 Å, and hollows of different stacking aren't told apart. Wavenumbers are with the slab held still, so by the reduced mass the stretch of a bond to one of its atoms is too low, by up to about half where that atom is much the lighter.", "search": "The learned potential PET-MAD relaxed 112 starts, which were made by docking it at random sites. It then tried 64 changes to the lowest. Another learned potential relaxed 144 more starts. DFT relaxed 5 of the proposed structures.", "known_errors": ["Against 9 binding energies of H, O and small molecules on Ru, Rh and Ir, derived from measurements, the mean absolute error was 0.33 eV (29% of the mean size) in rev-vdW-DF2, 0.49 (43%) in r²SCAN+rVV10, 0.33 (29%) in optB88-vdW and 0.29 (25%) in RPBE. In rev-vdW-DF2, all of them were too strong. RPBE's error is mostly that of NH₃ and two alkanes, which it binds too weakly or not at all. In rev-vdW-DF2, 7 differences between them of over 0.2 eV (0.61 on average) were 25% off, and 100% had the right sign. So rev-vdW-DF2 missed our pass mark (0.2 eV and 25%, with differences under 50% off and 85% right in sign). Trends between faces are barely tested. No measured case had a halogen, a precursor or a large ligand, or was on Mo or a compound.", "A random 75 early fragments were searched again, about three times as hard and from another seed. In rev-vdW-DF2 that found a state over 0.1 eV lower (3% of a mean formation energy) in 6 of them, by at most 0.8 eV. The larger ones among them had had about 50 to 65 starts on PET-MAD, where later ones have 112."], "first_starts_that_became_something_else_on_PET-MAD": {"cyclo[C(CH2)CH2CH]*": 4, "CH2CH2CCH*": 3, "cyclo[C(CH)CH2CH2]*": 3}, "formation_energy_eV": {"reaction": "4 CH4(g) → CH2C(CH)CH2* + 5.5 H2(g)", "rev-vdW-DF2": 3.38, "r²SCAN+rVV10": 3.64, "optB88-vdW": 3.49, "RPBE": 4.87, "range": "1.49 eV, 39% of their mean size (0.26 eV without RPBE)", "signs": "agree"}, "in_rev-vdW-DF2": {"bonded": "C to 2 Ru; C to 1 Al and 1 Ru (×2); C to 1 Ru", "bonds_to_the_slab_Å": {"C1–Ru(s)": [2.03, 2.18], "C3–Ru(s)": [2.23], "C3–Al(s)": [2.45], "C4–Ru(s)": [2.26], "C7–Al(s)": [2.12], "C7–Ru(s)": [2.47]}, "own_bonds_Å": {"C1–H2": 1.1, "C1–C3": 1.46, "C3–C4": 1.43, "C4–H5": 1.09, "C4–H6": 1.09, "C3–C7": 1.51, "C7–H8": 1.1, "C7–H9": 1.11}, "bader_charge_e": -1.02, "bader_charges_e": {"C1": -0.39, "H2": 0.04, "C3": -0.12, "C4": -0.16, "H5": 0.02, "H6": 0.05, "C7": -0.52, "H8": 0.03, "H9": 0.04}, "work_function_eV": {"clean": 4.91, "with_it": 4.46}, "d_band_centre_of_the_bonded_atoms_when_clean_eV": -0.83, "largest_move_of_a_slab_atom_Å": 0.27, "wavenumbers_cm-1": "139 158 216 318 348 393 451 500 526 565 691 703 782 880 947 957 1020 1083 1234 1277 1336 1430 2891 2926 2964 3007 3089", "poses_and_their_eV_above_it_on_the_structures_mesh": [["C to 2 Ru; C to 1 Al and 1 Ru (×2); C to 1 Ru", 0.0], ["C to 1 Al and 2 Ru; C to 1 Ru (×2); C to 1 Al and 1 Ru", 0.07], ["C to 2 Al and 1 Ru; C to 1 Ru (×3)", 0.32], ["C to 1 Al and 2 Ru; C to 1 Ru (×2); C to 1 Al and 1 Ru", 0.33]], "structure_Å": "C1 0.00 0.00 1.62; H2 0.61 -0.54 2.36; C3 -0.29 1.39 1.96; C4 0.88 2.14 2.30; H5 0.79 3.20 2.55; H6 1.69 1.63 2.82; C7 -1.65 2.04 1.80; H8 -2.43 1.45 2.31; H9 -1.65 3.06 2.22; Ru(s) 1.12 1.26 0.24; Ru(s) -0.65 -1.18 0.09; Al(s) -1.52 1.23 -0.15; Ru(s) -2.33 3.64 0.05"}, "run_times": ["a search for a fragment's poses with the learned potential PET-MAD (73 atoms): 541 s on 16 vCPUs (Intel Xeon).", "relaxations with a learned potential, and not DFT (73 atoms): 15 s on one shared H100.", "rev-vdW-DF2 relaxation of a slab, 6 runs (64 to 73 atoms): 22 to 238 s each on 16 vCPUs (AMD EPYC, Intel Xeon).", "rev-vdW-DF2 single point on a slab, with a search for lower electronic states, 4 runs (64 to 73 atoms): 40 to 566 s each on 16 vCPUs (AMD EPYC, Intel Xeon).", "r²SCAN+rVV10 single point on a slab, with a search for lower electronic states, 2 runs (64 to 73 atoms): 60 to 86 s each on 16 vCPUs (AMD EPYC).", "optB88-vdW single point on a slab, with a search for lower electronic states, 2 runs (64 to 73 atoms): 32 to 61 s each on 16 vCPUs (AMD EPYC, Intel Xeon).", "RPBE single point on a slab, with a search for lower electronic states, 2 runs (64 to 73 atoms): 22 to 24 s each on 16 vCPUs (AMD EPYC, Intel Xeon).", "rev-vdW-DF2 force constants of an adsorbate by finite differences in the DFT code, 2 runs (73 atoms): 257 to 341 s each on 16 vCPUs (AMD EPYC)."]}